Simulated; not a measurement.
{"formula": "Ru4Al3B2", "space_group": "P4/mmm", "property": "dilute substitutional solute", "of": {"solute": "Fe"}, "method": {"name": "r²SCAN supercell, relaxed in a fixed cell and corrected for its strain", "program": "dft", "known_error": "In pure non-magnetic metals, plain r²SCAN missed 22 measured heats of solution by 0.13 eV on average and up to 0.5, 32 changes of volume by 0.6 Å³ and up to 3.8, with transition metals' the worst, and 18 bindings with a vacancy by 0.07 eV and up to 0.2, and all three heats at saturation were 0.3 to 0.7 eV too high; no compound was checked."}, "notes": ["One atom of Fe took the place of one of Al or Ru or B in a supercell of 72 atoms that repeats every 10.3 Å, and the atoms were relaxed in the fixed cell. Each of six unlike sites was calculated.", "An element's sites are numbered in the order in which the structure lists them."], "structure": {"cell": {"a": 8.484, "c": 2.926}, "sites": [["Ru", "4j", 0.3239, 0.3239, 0], ["Ru", "4l", 0.2551, 0, 0], ["Al", "1b", 0, 0, 0.5], ["Al", "1d", 0.5, 0.5, 0.5], ["Al", "4o", 0.1536, 0.5, 0.5], ["B", "4k", 0.1942, 0.1942, 0.5]], "relaxed_in": "r²SCAN", "starting_structure": "a calculated one from the Materials Project"}, "values": {"replaces": "Al", "site": ["Al", "1d", 0.5, 0.5, 0.5], "heat_of_solution_from_its_element_eV": -0.12, "chemical_potential_of_the_replaced_atom_for_that_heat_from_its_element_eV": -1.45, "heat_of_solution_at_saturation_eV": -0.03, "change_of_volume_Å3_per_solute_atom": -1.0, "solute_moment_μB": 2.8}, "ground_state": {"method": "r²SCAN", "program": "dft", "energy_above_hull_meV_per_atom": 0, "magnetic_order": "none"}, "notes_on_the_results": {"notes": ["Its heat of solution on Al2 is −0.12 eV, counted from ferromagnetic bcc Fe (space group Im-3m), so dissolving it gives off heat. That is for the growth of the host that favours the solute most, with a chemical potential, counted from the element at 0 K, of −1.45 eV for Al, in equilibrium with elemental Ru and solid RuB (structure by analogy). The heat would be −0.08 eV on Al3, 0.02 eV on Ru1, 0.04 eV on Al1, 0.25 eV on Ru2 and 2.55 eV on B, in the growth that favours each. So those differences needn't be site preferences. The Fe prefers the site of Al2 to that of Ru1 by 1.05 eV where the host is grown poorest in Al, the site of Ru1 to that of Al2 by 0.62 eV where it is poorest in Ru, and the site of Al2 to that of Ru1 by 1.03 eV where it is poorest in B. At saturation the heat on Al2 is −0.03 eV, with chemical potentials, counted from the elements at 0 K, of −0.04 eV for Fe and −1.40 eV for Al, in equilibrium with solid Fe₂B from the Materials Project, solid RuB (structure by analogy) and solid FeRu₄Al₃ (structure by analogy). That heat depends on how stable solid RuB and solid FeRu₄Al₃ really are, for which only a predicted structure was used. With little or no cost even then, it may dissolve far beyond the dilute limit, or form a compound that isn't listed. r²SCAN puts the magnetic metal Fe too low in energy beside many of its compounds, so a heat that is counted from it may be some tenths of an eV too high, above all where the solute loses its moment.", "With the Fe on Al2, relaxing moves the nearest atoms: 8 Ru by 0.02 Å inwards; 6 Al by 0.01 Å outwards. The Fe stays on the site, and as nearest neighbours has 8 Ru at 2.55 Å and 6 Al at 2.95 Å. By the cell's stress and the host's bulk modulus, each atom of Fe would shrink the crystal by 1.0 Å³, or 9% of a mean atom's volume. The Fe has a moment of 2.82 μB. A real solute's may fluctuate or be screened, which this calculation can't show, and its size and heat depend on it. The cell has a net moment of 2.48 μB, along the solute's.", "On Al3 the Fe would change the volume by −0.3 Å³, has a moment of 3.26 μB, and has 8 Ru at 2.55 to 2.84 Å, 4 Al at 2.55 to 2.99 Å and 2 B at 2.61 Å. On Ru1 it would change the volume by −3.7 Å³, has next to no moment, and has 2 B at 2.05 Å and 4 Al at 2.49 Å. On Al1 it would change the volume by +0.0 Å³, has a moment of 3.26 μB, and has 4 B at 2.32 Å and 8 Ru at 2.63 Å. On Ru2 it would change the volume by −1.8 Å³, has a moment of 1.45 μB, and has 4 B at 2.21 Å and 2 Al at 2.58 Å. On B it would change the volume by +9.2 Å³, has a moment of 2.93 μB, and has 6 Ru at 2.30 to 2.39 Å and 3 Al at 2.37 to 2.69 Å.", "No site between the atoms was calculated. Each cell was relaxed again after the Fe had been pushed 0.3 Å off its place, so that no symmetry could hold it. That gained no more than 0.02 eV. A lower form may still have been missed. Zero-point motion and the entropy of vibrations are left out."]}, "run_times": {"this_property": ["Choice of a supercell: 2 s on 16 vCPUs (AMD EPYC).", "r²SCAN single point, 15 runs: from 11 s (18 atoms, 768 k-points) to 4.3 min (72 atoms, 192 k-points, spin-polarised) on 16 vCPUs (AMD EPYC), summing to 25 min.", "r²SCAN relaxation in a fixed cell, 25 runs (72 atoms, 3×3×3 k-mesh): from 19 s (3 steps) to 3.2 min (spin-polarised, 5 steps) on 16 vCPUs (AMD EPYC), summing to 31 min.", "Together these used 15 vCPU-hours.", "Its runs, timed or not, include those on the perfect crystal, but not any shared ones behind its elements' energies and its competing phases."]}}